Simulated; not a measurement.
{"material": "I4/mmm WSi₂(001) on Fm-3m VN(100)", "family": "joints between two conductors", "design": {"substrate": "VN", "film": "WSi2", "fit": 1}, "method": "One abrupt interface between two stoichiometric slabs in vacuum, at 0 K, with the film strained to the substrate. Indices are on the axes of each space group's standard setting. Each crystal was relaxed beforehand in r²SCAN+rVV10 in VASP. The learned potential PET-MAD ranked its faces and endings, and with D3 chose the arrangement, and but for magnetic metals and some other magnets set the film's thinning and inner displacements and each slab's far face, which DFT holds as they are. r²SCAN+rVV10 in our DFT code (PAW, 480 eV, dipole correction) relaxed up to 6 Å on each side of the interface, and the same atoms of each slab alone, for up to three pairs of endings. The values are those of the pair with the highest work of separation less the cost of its two cuts, which is the potential's less what the bare slabs gain in DFT.", "check_against_measurements": {"summary": "The works were compared with published values for 30 pairs. The 6 pairs of solid elements, whose values rest on estimated surface energies, were 0.27 J/m² off (root mean square), but the 24 of a metal on a carbide, nitride or boride, mostly measured as liquid drops and then raised by 28% (the median by which the solid metals' calculated surface energies exceed their liquids' measured surface tensions), were 1.3 J/m² too high on average, and their differences hardly beat predicting none (1.15 against 1.26 J/m²). The work functions of 41 faces, nearly all of elements, were 0.31 eV off, and 0.11 eV too low on average. Works between other compounds, and the distance, are unchecked. About a fifth of the library was added after this comparison: most of its magnets, ordered alloys and semimetals, every crystal of over 24 atoms, and those with Pr, Nd or a noble gas.", "properties": {"work of separation": {"bar": "missed, with an error in a change of 1.18 J/m², against a bar of 0.45 and 1.44 for predicting no change", "least_change_taken_as_resolved": "1.45 J/m²"}, "contact potential": {"bar": "missed, with an error in a change of 0.41 eV, against a bar of 0.30 and 0.82 for predicting no change", "least_change_taken_as_resolved": "0.45 eV"}}}, "warnings": ["VN is taken to have no magnetic order, and so has no spin here, whether or not r²SCAN would give it a moment.", "Nothing tests how far the two crystals would react in time, or whether this interface could be grown. Other faces, endings or oxygen contents can give very different values."], "substrate": {"formula": "VN", "space_group": "Fm-3m", "lattice_lengths_A": [4.099, 4.099, 4.099], "face": "(100)", "cells_in_the_ending": 1, "outer_planes_before_relaxing": "VN, VN at 2.0 Å", "on_the_relaxed_bare_face": "each element's outermost atom lies at a depth of 0.0 Å for N and 0.3 Å for V", "bare_work_function_eV": 3.74}, "film": {"formula": "WSi2", "space_group": "I4/mmm", "lattice_lengths_A": [3.204, 3.204, 7.795], "face": "(001)", "cells_in_the_ending": 1, "outer_planes_before_relaxing": "Si, W at 1.3 Å, Si at 2.6 Å", "on_the_relaxed_bare_face": "each element's outermost atom lies at a depth of 0.0 Å for Si and 1.2 Å for W", "note": "The lattice lengths are the unstrained crystal's, and the bare levels the strained film's.", "bare_work_function_eV": 4.58}, "fit": "4 cells of WSi₂(001) on 5 of VN(100), with [010] along [01-3], in 42.0 Å² and 96 atoms; the film is strained by +1.2% and +1.2% in the plane and −0.3% along its normal", "values": {"work_of_separation_J_per_m2": 1.81, "shortest_distance_across_A": 1.79, "contact_potential_eV": 0.85}, "standard_errors": {}, "definitions": {"work_of_separation_J_per_m2": "The energy to part the interface into two relaxed slabs, with the film still strained.", "shortest_distance_across_A": "The shortest distance between an atom of the substrate and one of the film.", "contact_potential_eV": "The film's work function less the substrate's, on the bare faces that join."}, "search": ["the learned potential PET-MAD, with D3's dispersion, relaxed 32 placings, and has a work of separation of 1.95 J/m² for this one", "VN ends, before relaxing and in one cell of its face, in VN, VN at 2.0 Å", "WSi₂ ends, before relaxing and in one cell of its face, in Si, W at 1.3 Å, Si at 2.6 Å"], "other_endings": [], "bonding": "shortest distance across 1.79 Å (Si–N, the film's atom first); contacts within 1.17 times their covalent radii and 0.7 Å of both atoms' shortest: Si–N 2.4 per nm² at 1.79 Å, Si–V 11.9 per nm² at 2.47–2.68 Å", "structure": {"cell_A": [[2.899, 5.797, 0.0], [-5.797, 2.899, 0.0], [0.0, 0.0, 35.84]], "symbols": "V N V N V N V N V N V N V N V N V N V N V N V N V N V N V N V N V N V N V N V N V N V N V N V N V N V N V N V N V N V N Si W Si Si W Si Si W Si Si W Si Si W Si Si W Si Si W Si Si W Si Si W Si Si W Si Si W Si Si W Si", "substrate_atoms": 60, "positions_from_the_learned_potential_A": [[-1.45, 4.35, 6.77], [-2.89, 5.8, 6.52], [-2.9, 2.9, 8.57], [-1.45, 4.35, 8.68], [-1.45, 4.35, 10.72], [-2.9, 2.9, 10.72], [-2.59, 2.93, 12.65], [-1.22, 4.35, 12.82], [-1.25, 4.4, 15.04], [-2.7, 2.94, 14.79], [-2.74, 2.72, 16.8], [-1.23, 4.33, 17.16], [-1.45, 7.25, 6.77], [-5.79, 2.9, 6.52], [-2.9, 5.79, 8.57], [-1.45, 7.24, 8.68], [-1.45, 7.25, 10.72], [-2.9, 5.8, 10.72], [-2.58, 5.77, 12.63], [-1.2, 7.24, 12.76], [-1.15, 7.26, 14.88], [-2.66, 5.79, 14.78], [-2.83, 5.82, 16.81], [-1.32, 7.2, 16.83], [-4.35, 4.35, 6.77], [0.0, 2.9, 6.52], [-2.9, 8.69, 8.57], [-4.34, 4.35, 8.68], [-4.35, 4.35, 10.72], [0.0, 0.0, 10.72], [-5.52, 2.87, 12.68], [-4.12, 4.36, 12.75], [-4.19, 4.44, 14.85], [-5.59, 2.89, 14.69], [-5.55, 2.9, 16.64], [-4.09, 4.26, 16.8], [1.45, 4.35, 6.77], [0.0, 5.8, 6.52], [0.0, 2.9, 8.57], [1.45, 4.35, 8.68], [1.45, 4.35, 10.72], [-0.0, 2.9, 10.72], [0.23, 2.92, 12.68], [1.69, 4.32, 12.76], [1.66, 4.19, 14.87], [0.13, 2.89, 14.8], [0.37, 2.83, 16.81], [1.64, 4.41, 16.79], [-1.45, 1.45, 6.77], [-2.89, 2.9, 6.52], [0.0, 5.79, 8.57], [-1.45, 1.45, 8.68], [-1.45, 1.45, 10.72], [-0.0, 5.8, 10.72], [0.27, 5.74, 12.65], [-1.24, 1.43, 12.75], [-1.41, 1.42, 14.84], [0.21, 5.74, 14.79], [0.24, 5.92, 16.82], [-1.16, 1.46, 16.78], [-2.68, 1.46, 29.32], [-1.96, 6.53, 28.07], [-2.68, 1.45, 26.82], [-1.96, 6.53, 25.52], [-2.68, 1.46, 24.24], [-1.96, 6.53, 22.95], [-2.68, 1.45, 21.66], [-1.98, 6.51, 20.4], [-2.67, 1.46, 19.15], [-1.23, 4.36, 29.32], [-3.41, 3.63, 28.07], [-1.23, 4.35, 26.82], [-3.41, 3.63, 25.52], [-1.23, 4.36, 24.24], [-3.4, 3.63, 22.95], [-1.23, 4.35, 21.62], [-3.38, 3.6, 20.4], [-1.23, 4.34, 18.99], [-5.58, 2.91, 29.32], [0.94, 5.08, 28.07], [-5.58, 2.9, 26.82], [0.94, 5.08, 25.52], [-5.58, 2.91, 24.24], [0.94, 5.08, 22.94], [-5.58, 2.9, 21.64], [0.92, 5.11, 20.39], [-5.58, 2.91, 19.12], [-4.13, 5.8, 29.32], [-0.51, 2.18, 28.07], [-4.13, 5.8, 26.82], [-0.51, 2.18, 25.52], [-4.13, 5.81, 24.24], [-0.5, 2.18, 22.94], [-4.13, 5.8, 21.66], [-0.48, 2.2, 20.39], [-4.13, 5.81, 19.15]], "relaxed_positions_A": [[-1.45, 4.35, 6.77], [-2.89, 5.8, 6.52], [-2.9, 2.9, 8.57], [-1.45, 4.35, 8.68], [-1.45, 4.35, 10.72], [-2.9, 2.9, 10.72], [-2.97, 2.86, 12.72], [-1.48, 4.32, 12.82], [-1.44, 4.4, 15.09], [-2.91, 2.95, 14.79], [-2.95, 2.65, 16.79], [-1.45, 4.33, 17.2], [-1.45, 7.25, 6.77], [-5.79, 2.9, 6.52], [-2.9, 5.79, 8.57], [-1.45, 7.24, 8.68], [-1.45, 7.25, 10.72], [-2.9, 5.8, 10.72], [-2.91, 5.66, 12.68], [-1.44, 7.17, 12.76], [-1.37, 7.23, 14.88], [-2.87, 5.79, 14.82], [-3.14, 5.8, 16.84], [-1.59, 7.19, 16.87], [-4.35, 4.35, 6.77], [0.0, 2.9, 6.52], [-2.9, 8.69, 8.57], [-4.34, 4.35, 8.68], [-4.35, 4.35, 10.72], [0.0, 0.0, 10.72], [-5.66, 2.91, 12.71], [-4.39, 4.38, 12.78], [-4.38, 4.43, 14.91], [-5.8, 2.88, 14.72], [-5.77, 2.92, 16.71], [-4.31, 4.21, 16.9], [1.45, 4.35, 6.77], [0.0, 5.8, 6.52], [0.0, 2.9, 8.57], [1.45, 4.35, 8.68], [1.45, 4.35, 10.72], [0.0, 2.9, 10.72], [-0.01, 3.06, 12.71], [1.52, 4.35, 12.76], [1.44, 4.22, 14.86], [-0.07, 2.89, 14.79], [0.18, 2.84, 16.8], [1.41, 4.46, 16.82], [-1.45, 1.45, 6.77], [-2.89, 2.9, 6.52], [0.0, 5.79, 8.57], [-1.45, 1.45, 8.68], [-1.45, 1.45, 10.72], [0.0, 5.8, 10.72], [0.04, 5.72, 12.67], [-1.46, 1.44, 12.73], [-1.56, 1.44, 14.81], [0.01, 5.74, 14.79], [-0.0, 5.98, 16.8], [-1.35, 1.47, 16.81], [-2.94, 1.48, 29.34], [-2.21, 6.56, 28.09], [-2.94, 1.48, 26.84], [-2.21, 6.56, 25.54], [-2.94, 1.48, 24.26], [-2.22, 6.55, 22.95], [-2.94, 1.49, 21.66], [-2.27, 6.51, 20.39], [-2.93, 1.49, 19.15], [-1.49, 4.38, 29.34], [-3.66, 3.66, 28.09], [-1.49, 4.38, 26.84], [-3.66, 3.66, 25.54], [-1.49, 4.38, 24.26], [-3.66, 3.66, 22.95], [-1.49, 4.38, 21.66], [-3.62, 3.61, 20.4], [-1.45, 4.37, 19.0], [-5.83, 2.93, 29.34], [0.68, 5.11, 28.09], [-5.84, 2.93, 26.84], [0.68, 5.11, 25.54], [-5.84, 2.93, 24.26], [0.68, 5.11, 22.95], [-5.84, 2.93, 21.66], [0.64, 5.16, 20.39], [-5.85, 2.93, 19.19], [-4.39, 5.83, 29.34], [-0.77, 2.21, 28.09], [-4.39, 5.83, 26.84], [-0.77, 2.21, 25.54], [-4.39, 5.83, 24.26], [-0.76, 2.21, 22.95], [-4.39, 5.83, 21.66], [-0.71, 2.25, 20.39], [-4.4, 5.85, 19.15]], "largest_force_eV_per_A": 0.079}, "run_times": ["structure search with the learned potential PET-MAD and D3 (96 atoms): 241 s on 16 vCPUs (AMD EPYC).", "r²SCAN+rVV10 relaxation of a slab in our DFT code, 4 runs (36 to 96 atoms): 131 to 606 s each on 16 vCPUs (Intel Xeon).", "r²SCAN+rVV10 single point of a slab in our DFT code, 3 runs (36 to 96 atoms): 39 to 351 s each on 16 vCPUs (Intel Xeon)."]}